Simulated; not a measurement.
{"formula": "MgHf2Pd9", "space_group": "P4/mmm", "property": "plasma frequency and Fermi velocity", "method": {"name": "r²SCAN", "program": "The DFT code and BoltzTraP2 26.3.1", "known_error": "In our tests on 28 metals, its plasma frequencies missed the measured ones by 13% in the median and were mostly too high, most of all in the magnets Fe and FeSn, at 1.7 and 2.6 times the measured."}, "notes": ["BoltzTraP2 interpolated the bands from 300 irreducible k-points. The sums over the Fermi surface are at 300 K, without spin–orbit coupling. The plasma frequency is Drude's, unscreened. All electrons are taken to have one mean free path λ, which isn't calculated. Correlations that make electrons heavier are left out."], "structure": {"cell": {"a": 3.975, "c": 11.865}, "sites": [["Mg", "1a", 0, 0, 0], ["Hf", "2g", 0, 0, 0.3277], ["Pd", "1c", 0.5, 0.5, 0], ["Pd", "2e", 0, 0.5, 0.5], ["Pd", "2h", 0.5, 0.5, 0.3346], ["Pd", "4i", 0, 0.5, 0.1679]], "relaxed_in": "r²SCAN", "starting_structure": "a calculated one from the Alexandria database"}, "values": {"plasma_frequency_eV": 3.74, "rms_fermi_velocity_1e5_m_per_s": 4.37, "resistivity_times_mean_free_path_1e-16_ohm_m2": 18.3, "lowest_plasma_frequency_eV": 2.41, "highest_plasma_frequency_eV": 4.25, "resistivity_times_mean_free_path_along_best_axis_1e-16_ohm_m2": 15.0, "resistivity_times_mean_free_path_along_worst_axis_1e-16_ohm_m2": 32.5}, "ground_state": {"method": "r²SCAN", "program": "dft", "energy_above_hull_meV_per_atom": 0, "magnetic_order": "none"}, "notes_on_the_results": {"notes": ["The plasma frequency is 4.25 eV in the ab plane and 2.41 along c, with a root mean square of 3.74. On their own k-mesh, these sums have 0.44 states per eV and atom at the Fermi level.", "The resistivity times λ is 15.0 × 10⁻¹⁶ Ω m² in the ab plane and 32.5 along c, with a harmonic mean of 18.3."]}, "run_times": {"this_property": ["r²SCAN single point with band energies (12 atoms, 256 k-points, bands at 56 k-points): 27 s on 4 vCPUs (Intel Xeon).", "r²SCAN single point with band energies, 4 runs (12 atoms, 256 k-points): from 11 s (bands at 126 k-points) to 31 s (bands at 320 k-points) on 16 vCPUs (AMD EPYC), summing to 83 s.", "BoltzTraP2, band interpolation and Boltzmann transport, 3 runs (12 atoms, 7 bands): from 6 s (56 irreducible k-points) to 8 s (300 irreducible k-points) on 4 vCPUs (Intel Xeon), summing to 20 s.", "Together these used 25 vCPU-minutes."]}}